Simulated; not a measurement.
{"formula": "Cu2ZnHfS4", "space_group": "I-42m", "property": "electronic permittivity and Born charges", "method": {"name": "HSE06 perturbation theory, with the ions held, on the structure from r²SCAN", "program": "dft", "known_error": "In our tests of HSE06 on 19 crystals without moments, the electronic permittivity was typically 2% from the measured one, and at worst 35% too low."}, "notes": ["The indices and the reflectance, at normal incidence, hold well below the gap and above the vibrations, and the polarisability is by Clausius and Mossotti's relation. A single permittivity is a mean over directions, and the single index and the reflectance follow from the mean electronic permittivity. The principal indices are listed lowest first, and the birefringence is their spread.", "Tensors have x along a and y in the plane of a and b, and a Born tensor is that of the atom at its site's listed position, with a row for each direction of the field.", "The structure's stability wasn't tested in HSE06.", "The values leave out spin–orbit coupling.", "The remaining notes are on the crystal's structure and ground state.", "r²SCAN puts Cu's and Ag's filled d levels too high, so such a compound's gap is typically 0.6 to 1.1 eV too narrow, and can close."], "caution": "Some of these results are doubtful; see the notes after them.", "values": {"electronic_permittivity": 6.41, "refractive_index": 2.53, "principal_refractive_indices": [2.517, 2.517, 2.56], "birefringence": 0.043, "reflectance_below_the_gap": 0.188, "electronic_polarisability_Å3_per_formula_unit": 24.2, "electronic_permittivity_tensor": [[6.33, 0, 0], [0, 6.33, 0], [0, 0, 6.55]], "born_charges_e": [{"site": "Cu", "mean": 0.69, "tensor": [[0.69, 0.05, 0], [-0.05, 0.69, 0], [0, 0, 0.7]]}, {"site": "Zn", "mean": 2.17, "tensor": [[2.42, 0, 0], [0, 2.42, 0], [0, 0, 1.67]]}, {"site": "Hf", "mean": 3.64, "tensor": [[3.66, 0, 0], [0, 3.66, 0], [0, 0, 3.59]]}, {"site": "S", "mean": -1.8, "tensor": [[-1.86, -0.78, 0.38], [-0.78, -1.86, 0.38], [0.38, 0.38, -1.67]]}]}, "structure": {"cell": {"a": 5.451, "c": 10.617}, "sites": [["Cu", "4d", 0, 0.5, 0.25], ["Zn", "2a", 0, 0, 0], ["Hf", "2b", 0, 0, 0.5], ["S", "8i", 0.2445, 0.2445, 0.1306]], "relaxed_in": "r²SCAN", "starting_structure": "a calculated one from the Alexandria database"}, "ground_state": {"method": "r²SCAN", "program": "dft", "energy_above_hull_meV_per_atom": 69, "magnetic_order": "none"}, "notes_on_the_results": {"notes": ["Where the gap without exact exchange is narrow or closed, as it is here, HSE06's electronic permittivity can be far off."]}, "run_times": {"this_property": ["HSE06 single point (8 atoms, 75 k-points): 12 s on 16 vCPUs (AMD EPYC).", "HSE06 DFPT permittivity and Born charges with their ground state (8 atoms, 75 k-points, further k-points of its own for the field's response): 99 s on 16 vCPUs (Intel Xeon).", "Together these used 30 vCPU-minutes."]}}